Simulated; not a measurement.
{"formula": "Ba2RuPtGa6", "space_group": "R-3m", "property": "Mössbauer parameters", "of": {"nucleus": "99Ru"}, "method": {"name": "r²SCAN", "program": "dft", "known_error": "In our tests its isomer shifts missed 11 measured ones by 0.06 mm/s on average, of a range of 1.9."}, "notes": ["The parameters are for atoms at rest. Velocities are for the γ ray of 89.4 keV. The coupling is eQVzz, for the excited level's tabulated quadrupole moment Q of +231 mb (Stone, IAEA, INDC(NDS)-0833, 2021).", "The isomer shift is against Ru metal, from the density at the nucleus by a straight line that is fitted to the measured shifts of 11 sites. Four of those are complex ions, which we calculated in salts of our own choice. We haven't compared this nucleus's calculated couplings with measured ones.", "Spin–orbit coupling is left out, which can move the gradients at and beside Pt. In our tests it moved some heavy elements' by next to nothing, and Bi's in Bi₂Se₃ by over half."], "values": {"sites": {"Ru": {"isomer_shift_mm_per_s": -0.35, "quadrupole_coupling_mm_per_s": -0.08, "Vzz_1e21_V_per_m2": -1.08, "asymmetry": 0, "Vzz_axis": "along c"}}}, "structure": {"cell": {"a": 6.609, "c": 17.684}, "sites": [["Ba", "6c", 0, 0, 0.211], ["Ru", "3a", 0, 0, 0], ["Pt", "3b", 0, 0, 0.5], ["Ga", "18h", 0.1382, 0.8618, 0.6122]], "relaxed_in": "r²SCAN", "starting_structure": "a calculated one from the Alexandria database"}, "ground_state": {"method": "r²SCAN", "program": "dft", "energy_above_hull_meV_per_atom": 44, "magnetic_order": "none"}, "notes_on_the_results": {"notes": ["By Löwdin's projections, Ru's d orbitals hold 7.56 electrons, and dxy + dx²−y² − (dxz + dyz)/2 − dz² is −0.12, with z along the axis of Vzz. These counts move charge from anions to cations, so they compare only between sites with like neighbours, and to about 0.03 electron. A positive imbalance makes Vzz more positive, but uneven p orbitals, which aren't counted, often outweigh it."]}, "run_times": {"this_property": ["r²SCAN single point with electric field gradients, 2 runs (10 atoms): 15 s (1,024 k-points) and 25 s (2,000 k-points) on 16 vCPUs (AMD EPYC).", "r²SCAN single point (10 atoms, 432 k-points): 30 s on 4 vCPUs (AMD EPYC).", "Together these used 13 vCPU-minutes."]}}